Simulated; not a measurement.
{"material": "amorphous Ge₂₁S₄₄Te₃₅", "nominal_atomic_percent": {"Ge": 21.0, "S": 44.0, "Te": 35.0}, "how_its_cells_were_made": "A learned potential (a NEP) cooled 6 melts of about 100 atoms (starting temperature 1200 K) at 0.7 K/ps, under 0.3 GPa, and another, PET-MAD, annealed them. VASP, in r²SCAN+rVV10 without spin, then relaxed each glass's atoms and volume at 0 K. The melts were cooled under a load, which was chosen to bring six trial glasses near their measured densities. So fast a quench leaves more disorder than a real glass has, and the composition may really crystallise or unmix.", "caution": "Some of these results are doubtful; see the notes after them.", "cell": "Number 3 of 6. One cell's values scatter about the glass's.", "atoms_in_the_cell": {"Ge": 21, "S": 44, "Te": 35}, "structure": {"method": "A learned potential's quench, last relaxed in r²SCAN+rVV10 by our DFT code.", "cubic_cell_side_angstrom": 14.588, "positions_angstrom": {"Ge": [[13.41, 10.07, 13.57], [14.53, 5.18, 0.06], [4.74, 0.24, 3.47], [9.05, 1.11, 8.05], [9.86, 12.96, 8.71], [6.83, 1.18, 13.92], [14.11, 1.96, 4.86], [1.04, 2.01, 10.65], [12.62, 2.9, 11.96], [0.52, 11.62, 0.84], [6.39, 1.22, 10.58], [11.35, 1.95, 5.55], [1.4, 3.12, 7.46], [12.12, 14.58, 2.85], [5.86, 2.93, 3.99], [3.23, 12.5, 2.51], [0.5, 5.84, 7.83], [14.42, 5.55, 11.1], [11.46, 2.22, 0.12], [4.0, 0.87, 12.09], [8.29, 2.75, 1.43]], "S": [[10.34, 0.82, 3.92], [0.02, 7.15, 9.57], [2.65, 10.47, 3.13], [0.27, 6.94, 5.94], [4.59, 2.17, 2.33], [2.24, 13.0, 0.56], [12.35, 4.79, 10.88], [13.34, 9.83, 11.36], [13.52, 1.33, 10.7], [13.6, 3.0, 14.08], [0.86, 9.63, 14.45], [5.4, 13.03, 2.27], [4.86, 4.42, 5.31], [14.42, 6.72, 13.02], [1.49, 4.07, 11.38], [9.5, 11.16, 2.6], [6.07, 0.97, 5.09], [7.91, 0.56, 12.06], [10.4, 0.37, 9.64], [7.08, 2.01, 8.64], [5.01, 2.77, 11.45], [13.03, 0.7, 6.37], [8.95, 13.85, 6.82], [14.15, 0.97, 2.86], [4.81, 0.25, 14.07], [13.98, 3.89, 8.01], [8.05, 0.54, 1.11], [1.82, 0.68, 12.27], [7.08, 3.39, 14.26], [2.02, 1.41, 8.74], [4.84, 14.18, 10.44], [9.88, 2.86, 6.93], [11.63, 0.1, 0.65], [12.27, 12.42, 3.33], [2.78, 14.01, 4.1], [1.62, 2.51, 5.32], [2.57, 4.98, 7.81], [7.83, 3.75, 3.36], [13.19, 5.62, 1.75], [10.4, 3.61, 1.45], [13.37, 12.24, 14.18], [10.67, 2.11, 12.62], [12.59, 3.61, 4.72], [1.99, 4.58, 0.47]], "Te": [[9.21, 9.21, 8.58], [11.52, 8.71, 0.11], [5.38, 6.11, 0.97], [9.11, 7.12, 2.18], [0.6, 11.26, 10.72], [10.44, 11.27, 4.89], [7.87, 5.45, 7.62], [2.95, 11.92, 7.91], [9.78, 5.84, 13.26], [11.83, 11.27, 8.32], [14.0, 12.97, 8.82], [10.35, 6.96, 7.35], [4.15, 10.91, 11.4], [3.15, 6.69, 14.13], [6.13, 6.49, 5.1], [4.63, 9.67, 13.8], [7.33, 9.0, 13.0], [4.63, 7.73, 3.08], [8.11, 11.58, 14.08], [2.92, 9.25, 7.74], [8.19, 9.46, 5.8], [9.98, 11.84, 12.14], [5.9, 7.05, 8.69], [10.22, 8.38, 12.13], [13.48, 8.0, 2.42], [7.75, 9.49, 2.62], [13.16, 8.6, 6.4], [6.29, 6.34, 11.39], [5.66, 12.64, 7.61], [11.26, 7.56, 4.17], [3.35, 8.46, 10.43], [7.98, 11.84, 10.13], [6.2, 11.39, 5.26], [0.22, 11.31, 3.41], [8.64, 4.92, 10.96]]}}, "density": {"method": "The volume that VASP's r²SCAN+rVV10 gave after the learned potential's quench.", "known_error": "It was about 4% under the measured density in 32 chalcogenide glasses and films.", "g_per_cm3": 3.96}, "thermal_conductivity": {"method": "Calculated by the harmonic theory of Allen and Feldman, in r²SCAN+rVV10 without spin, by our plane-wave PAW DFT code. That relaxed the cell's atoms again at its volume, to 0.003 eV/Å, and found its force constants by perturbation theory, at 300 eV and Γ. They were interpolated to 4×4×4 wavevectors. The long-ranged forces of the Born charges are left out in this cell, and the levels there are smeared by 0.05 eV. A mode's diffusivity sums its couplings to the others by the heat flux, and we gave that sum's delta function a Gaussian's standard deviation of 0.44 meV, which is four spacings of the lower half of the modes. The modes have Bose–Einstein statistics, and the structure is frozen at every temperature. Anharmonicity, the long free paths of sound waves, any electrons' heat and a film's interfaces are left out.", "known_error": "It usually reads low, and it failed its check on changes. For about 35 chalcogenide glasses and films at room temperature, it gave a median of about 0.75 of the measured value, and 0.6 to 1.15 for eight in ten. Most bulk selenides read about 0.7, as did Ge₂Sb₂Te₅, the best-measured film, while one laboratory's films and two Te-rich glasses mostly read high. It followed the changes among bulk Ge–Ga–Se glasses, but among like tellurides it did worse than assuming none. Other temperatures are unchecked, and many such glasses soften or crystallise below 600 K.", "cautions": ["Some of these results are doubtful; see the notes after them."], "at_300_k_w_per_m_k": 0.138, "along_x_y_and_z_at_300_k_w_per_m_k": [0.157, 0.111, 0.146], "by_temperature_w_per_m_k": {"100 K": 0.122, "150 K": 0.13, "200 K": 0.134, "250 K": 0.137, "300 K": 0.138, "400 K": 0.139, "500 K": 0.14, "600 K": 0.141}, "notes_on_the_results": {"cautions": ["In this cell, some interpolated modes away from Γ are imaginary, and are left out.", "Its response to a field was very uneven, or off by over 10% by the program's estimate, so it was run again without the field."]}}, "notes_on_the_results": {"caution": ["Some or all of this glass's cells have partly unmixed, into domains about as wide as a cell. So the values can depend on the cell's size, and needn't be a uniform glass's. "]}, "run_times": ["r²SCAN+rVV10 relaxation, perturbation theory with a field and Allen–Feldman sums in our DFT code (100 atoms): 868 s on 16 vCPUs (AMD EPYC).", "r²SCAN+rVV10 relaxation, perturbation theory and Allen–Feldman sums in our DFT code (100 atoms): 608 s on 16 vCPUs (AMD EPYC)."]}